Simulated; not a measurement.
{"formula": "BaAl4S7", "space_group": "Pmn2_1", "property": "phonon spectrum", "method": {"name": "harmonic phonons by finite displacements in r²SCAN", "program": "The DFT code for the forces and phonopy 4.13 for the interpolation, with our own scripts for the force constants and sums", "known_error": "In our tests of r²SCAN on insulators without moments, the highest optical frequency at Γ, without any longitudinal shift, was typically 1.3% from the measured one (91 crystals) and the entropy at 298 K 1.2% (62), with nine in ten within about 6 and 4%, but one soft polar mode was 30% too low."}, "notes": ["The force constants are from frozen waves at 8 distinct wavevectors, on a superlattice that is at least 11 Å across.", "The LO–TO splitting is from Born charges and ε∞ found by perturbation theory with r²SCAN.", "The optical frequencies at Γ are without the shift of the longitudinal modes.", "The sums over the modes are given whether or not the crystal survives to each temperature, and leave out anharmonicity and thermal expansion.", "An instability between the calculated wavevectors could be missed, as could a weak one to a uniform strain.", "The Debye temperature is that of a Debye spectrum with the same mean frequency, and can lie far from the usual one, which rests on the sound waves.", "The dispersion's lines are in the reciprocal axes of the conventional cell, and run from Γ up to the wave that doubles the primitive cell. A point with * is interpolated, which is least sure for the lowest branches, and can make a real mode imaginary. At ζ = 0 the longitudinal modes have their shift for that direction.", "Wavevectors q are in the reciprocal axes of the conventional cell.", "The remaining notes are on the crystal's structure and ground state.", "The gap in r²SCAN is typically 20 to 30% too narrow, by our tests."], "values": {"has_imaginary_modes": false, "highest_frequency_cm-1": 555, "optical_frequencies_at_gamma_cm-1": [37, 41, 45, 49, 52, 56, 60, 71, 93, 98, 98, 103, 111, 113, 119, 122, 135, 137, 147, 154, 155, 160, 164, 170, 173, 178, 183, 195, 197, 198, 200, 212, 212, 217, 228, 228, 236, 256, 264, 319, 320, 347, 351, 352, 356, 392, 392, 398, 398, 413, 416, 418, 420, 424, 428, 432, 439, 450, 451, 453, 455, 472, 472, 475, 493, 497, 506, 514, 554], "highest_longitudinal_frequency_at_gamma_cm-1": 555, "frequencies_at_zone_boundary_cm-1": {"q = (1/2, 0, 0)": [25, 25, 28, 28, 46, 46, 50, 50, 55, 55, 81, 81, 102, 102, 113, 113, 115, 115, 127, 127, 140, 140, 154, 154, 162, 162, 173, 173, 181, 181, 192, 192, 205, 205, 210, 210, 223, 223, 233, 233, 260, 260, 319, 319, 350, 350, 354, 354, 392, 392, 398, 398, 414, 414, 420, 420, 430, 430, 434, 434, 452, 452, 455, 455, 473, 473, 489, 489, 502, 502, 554, 554], "q = (0, 1/2, 0)": [38, 39, 40, 44, 57, 59, 69, 74, 76, 81, 97, 97, 98, 106, 106, 114, 115, 122, 131, 137, 140, 142, 143, 144, 156, 161, 164, 173, 173, 174, 181, 183, 200, 201, 207, 211, 213, 221, 222, 230, 274, 281, 299, 309, 336, 347, 365, 366, 391, 392, 397, 401, 413, 418, 421, 425, 427, 432, 433, 444, 458, 459, 461, 463, 473, 488, 488, 499, 514, 514, 518, 532], "q = (1/2, 1/2, 0)": [39, 39, 43, 43, 58, 58, 73, 73, 82, 82, 96, 96, 99, 99, 113, 113, 117, 117, 135, 135, 138, 138, 148, 148, 153, 153, 172, 172, 175, 175, 181, 181, 201, 201, 208, 208, 216, 216, 227, 227, 277, 277, 304, 304, 342, 342, 366, 366, 391, 391, 399, 399, 415, 415, 423, 423, 430, 430, 439, 439, 451, 451, 469, 469, 474, 474, 498, 498, 513, 513, 526, 526], "q = (1/2, 0, 1/2)": [41, 41, 44, 44, 56, 56, 78, 78, 79, 79, 95, 95, 100, 100, 109, 109, 124, 124, 131, 131, 149, 149, 152, 152, 159, 159, 165, 165, 176, 176, 179, 179, 186, 186, 201, 201, 221, 221, 224, 224, 298, 298, 305, 305, 358, 358, 366, 366, 396, 396, 398, 398, 415, 415, 421, 421, 443, 443, 446, 446, 454, 454, 473, 473, 477, 477, 488, 488, 515, 515, 518, 518], "q = (1/2, 1/2, 1/2)": [42, 42, 43, 43, 50, 50, 90, 90, 98, 98, 108, 108, 118, 118, 120, 120, 124, 124, 139, 139, 149, 149, 155, 155, 161, 161, 165, 165, 168, 168, 171, 171, 180, 180, 190, 190, 204, 204, 209, 209, 314, 314, 326, 326, 339, 339, 345, 345, 393, 393, 394, 394, 418, 418, 422, 422, 451, 451, 460, 460, 466, 466, 468, 468, 475, 475, 494, 494, 517, 517, 518, 518], "q = (0, 1/2, 1/2)": [42, 42, 42, 42, 50, 50, 91, 91, 97, 97, 110, 110, 111, 111, 120, 120, 128, 128, 143, 143, 144, 144, 151, 151, 161, 161, 165, 165, 171, 171, 174, 174, 179, 179, 193, 193, 199, 199, 212, 212, 315, 315, 324, 324, 342, 342, 343, 343, 394, 394, 394, 394, 416, 416, 425, 425, 450, 450, 461, 461, 467, 467, 468, 468, 473, 473, 495, 495, 512, 512, 521, 521], "q = (0, 0, 1/2)": [42, 42, 44, 44, 55, 55, 73, 73, 79, 79, 102, 102, 103, 103, 108, 108, 113, 113, 136, 136, 150, 150, 154, 154, 154, 154, 171, 171, 173, 173, 179, 179, 184, 184, 203, 203, 222, 222, 223, 223, 299, 299, 303, 303, 361, 361, 363, 363, 396, 396, 398, 398, 412, 412, 425, 425, 442, 442, 448, 448, 453, 453, 472, 472, 483, 483, 484, 484, 508, 508, 523, 523]}, "dispersion_cm-1": {"(ζ, 0, 0)": {"ζ = 0": [0, 0, 0, 37, 41, 49, 52, 54, 56, 60, 82, 93, 98, 98, 103, 111, 115, 119, 122, 135, 137, 147, 154, 155, 161, 164, 170, 173, 178, 184, 195, 197, 198, 200, 212, 215, 217, 228, 228, 236, 256, 264, 319, 320, 347, 351, 352, 356, 392, 392, 398, 399, 413, 416, 418, 424, 428, 428, 432, 439, 451, 453, 455, 456, 472, 475, 485, 493, 497, 506, 554, 554], "ζ = 1/4*": [13, 14, 24, 35, 39, 48, 50, 55, 55, 58, 80, 90, 98, 101, 105, 115, 117, 119, 120, 133, 137, 144, 153, 156, 161, 164, 170, 174, 179, 183, 193, 194, 202, 202, 211, 213, 218, 227, 230, 235, 257, 263, 319, 319, 348, 352, 352, 356, 392, 392, 398, 399, 414, 415, 418, 423, 428, 430, 432, 438, 451, 453, 455, 456, 472, 474, 486, 492, 499, 505, 554, 554], "ζ = 1/2": [25, 25, 28, 28, 46, 46, 50, 50, 55, 55, 81, 81, 102, 102, 113, 113, 115, 115, 127, 127, 140, 140, 154, 154, 162, 162, 173, 173, 181, 181, 192, 192, 205, 205, 210, 210, 223, 223, 233, 233, 260, 260, 319, 319, 350, 350, 354, 354, 392, 392, 398, 398, 414, 414, 420, 420, 430, 430, 434, 434, 452, 452, 455, 455, 473, 473, 489, 489, 502, 502, 554, 554]}, "(0, ζ, 0)": {"ζ = 0": [0, 0, 0, 38, 41, 45, 49, 52, 60, 70, 71, 93, 98, 98, 103, 111, 113, 120, 122, 135, 137, 147, 154, 155, 160, 168, 170, 177, 178, 183, 195, 197, 200, 202, 212, 215, 217, 228, 228, 236, 256, 264, 319, 320, 347, 351, 353, 356, 392, 392, 398, 399, 413, 416, 417, 420, 428, 430, 439, 450, 450, 451, 453, 456, 472, 472, 493, 497, 506, 514, 516, 554], "ζ = 1/4*": [31, 31, 38, 47, 50, 53, 53, 53, 69, 73, 81, 92, 103, 105, 108, 115, 115, 120, 130, 133, 140, 142, 144, 153, 160, 160, 166, 174, 178, 179, 184, 192, 197, 204, 210, 216, 218, 219, 224, 233, 264, 273, 311, 314, 341, 346, 362, 362, 391, 392, 398, 400, 414, 417, 417, 425, 426, 433, 436, 446, 453, 456, 458, 461, 470, 481, 490, 499, 508, 515, 516, 543], "ζ = 1/2": [38, 39, 40, 44, 57, 59, 69, 74, 76, 81, 97, 97, 98, 106, 106, 114, 115, 122, 131, 137, 140, 142, 143, 144, 156, 161, 164, 173, 173, 174, 181, 183, 200, 201, 207, 211, 213, 221, 222, 230, 274, 281, 299, 309, 336, 347, 365, 366, 391, 392, 397, 401, 413, 418, 421, 425, 427, 432, 433, 444, 458, 459, 461, 463, 473, 488, 488, 499, 514, 514, 518, 532]}, "(0, 0, ζ)": {"ζ = 0": [0, 0, 0, 37, 43, 45, 52, 56, 60, 64, 71, 93, 98, 98, 103, 111, 113, 119, 123, 135, 141, 147, 154, 155, 160, 164, 172, 173, 178, 183, 197, 198, 198, 207, 212, 212, 217, 228, 228, 236, 256, 264, 319, 320, 347, 352, 354, 356, 392, 398, 398, 405, 413, 417, 420, 424, 428, 428, 432, 440, 450, 451, 455, 472, 472, 475, 493, 496, 497, 509, 514, 554], "ζ = 1/4*": [30, 32, 43, 46, 49, 52, 55, 59, 78, 82, 84, 93, 94, 97, 108, 112, 112, 113, 130, 135, 138, 141, 155, 159, 159, 161, 171, 174, 174, 182, 184, 190, 197, 198, 201, 211, 216, 224, 227, 227, 272, 279, 323, 324, 344, 348, 359, 363, 398, 400, 402, 402, 409, 416, 425, 426, 431, 434, 436, 447, 451, 454, 464, 472, 475, 476, 490, 494, 501, 511, 513, 541], "ζ = 1/2": [42, 42, 44, 44, 55, 55, 73, 73, 79, 79, 102, 102, 103, 103, 108, 108, 113, 113, 136, 136, 150, 150, 154, 154, 154, 154, 171, 171, 173, 173, 179, 179, 184, 184, 203, 203, 222, 222, 223, 223, 299, 299, 303, 303, 361, 361, 363, 363, 396, 396, 398, 398, 412, 412, 425, 425, 442, 442, 448, 448, 453, 453, 472, 472, 483, 483, 484, 484, 508, 508, 523, 523]}}, "density_of_states": {"bin_width_cm-1": 40, "percent_of_modes": [2, 10, 12, 12, 13, 8, 1, 3, 5, 6, 9, 11, 7, 2]}, "mean_frequency_cm-1": 261, "mean_frequency_by_element_cm-1": {"Ba": 50, "Al": 335, "S": 250}, "debye_temperature_of_the_mean_frequency_K": 501, "widest_gap_cm-1": 25, "branch_groups": [{"branches": 40, "range_cm-1": [0, 236], "kinetic_energy_percent": {"S": 62, "Al": 23, "Ba": 15}}, {"branches": 8, "range_cm-1": [256, 366], "kinetic_energy_percent": {"S": 86, "Al": 14}}, {"branches": 24, "range_cm-1": [391, 555], "kinetic_energy_percent": {"Al": 57, "S": 43}}], "zero_point_energy_meV_per_atom": 48.6, "vibrational_free_energy_meV_per_atom": {"50 K": 48, "100 K": 45, "200 K": 30, "298 K": 6, "600 K": -106, "1000 K": -312}, "vibrational_entropy_J_per_K_mol_atoms": {"50 K": 3.3, "100 K": 9.0, "200 K": 19.2, "298 K": 27.1, "600 K": 43.0, "1000 K": 55.4}, "isochoric_heat_capacity_J_per_K_mol_atoms": {"50 K": 5.5, "100 K": 11.2, "200 K": 18.2, "298 K": 21.2, "600 K": 23.9, "1000 K": 24.6}, "isochoric_specific_heat_at_298_K_J_per_g_K": 0.543, "mean_on_site_force_constant_N_per_m": {"Ba": 25, "Al": 215, "S": 153}, "rms_displacement_along_one_axis_at_298_K_Å": {"Ba": 0.164, "Al": 0.1, "S": 0.109}, "rms_displacement_along_one_axis_at_0_K_Å": {"Ba": 0.052, "Al": 0.052, "S": 0.055}, "rms_displacement_by_axis_at_298_K_Å": {"Ba": {"a": 0.167, "b": 0.158, "c": 0.168}, "Al": {"a": 0.098, "b": 0.101, "c": 0.101}, "S": {"a": 0.105, "b": 0.113, "c": 0.111}}}, "structure": {"cell": {"a": 14.908, "b": 6.253, "c": 5.924}, "sites": [["Ba", "2a", 0, 0.1566, 0], ["Al", "4b", 0.1194, 0.6711, 0.4009], ["Al", "4b", 0.2479, 0.1848, 0.4179], ["S", "2a", 0, 0.856, 0.5152], ["S", "4b", 0.1168, 0.3283, 0.5058], ["S", "4b", 0.1193, 0.6939, 0.0232], ["S", "4b", 0.2511, 0.1672, 0.0286]], "relaxed_in": "r²SCAN", "starting_structure": "a measured one from the Crystallography Open Database"}, "ground_state": {"method": "r²SCAN", "program": "dft", "energy_above_hull_meV_per_atom": 0, "magnetic_order": "none"}, "notes_on_the_results": {"notes": ["The zone's boundary is listed only where a wave doubles the cell. The softest mode there has 41% of its kinetic energy on Ba, 41% on S and 18% on Al. Ba moves furthest."]}, "run_times": {"this_property": ["r²SCAN single point (24 atoms, 32 k-points): 40 s on 4 vCPUs (AMD EPYC).", "r²SCAN single point, 169 runs: from 8 s (24 atoms, 32 k-points) to 34 s (48 atoms, 16 k-points) on 16 vCPUs, summing to 53 min.", "r²SCAN DFPT permittivity and Born charges with their ground state (24 atoms, 18 k-points, further k-points of its own for the field's response): 18 s on 16 vCPUs (AMD EPYC).", "phonopy, phonon spectrum and thermal properties from given force constants (24 atoms): 4 s on 4 vCPUs (AMD EPYC).", "phonopy, phonon density of states from given force constants (24 atoms): 2 s on 4 vCPUs (AMD EPYC).", "phonopy, phonon dispersion from given force constants (24 atoms): 1 s on 4 vCPUs (AMD EPYC).", "Together these used 14 vCPU-hours."]}}